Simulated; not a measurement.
{"formula": "CaEu2V2O8", "space_group": "R-3m", "property": "electric field gradients and quadrupole couplings", "method": {"name": "r²SCAN", "program": "dft", "known_error": "In our tests on 74 crystals, none a known magnet or with a U, 83 quadrupole couplings lay typically 10% from the measured ones, but small ones can be far off, and in four salts with nearly degenerate d orbitals Fe's Mössbauer splittings were mostly 1.6 to 3 times too large."}, "notes": ["The gradients are for atoms at rest. Vzz is the tensor's principal value of largest size. A coupling is the size of eQVzz/h, for the isotope's tabulated quadrupole moment Q (Stone, IAEA, INDC(NDS)-0833, 2021). A site's number counts its element's sites in the structure's order.", "Spin–orbit coupling is left out, which can move the gradients at and beside Eu. In our tests it moved some heavy elements' by next to nothing, and Bi's in Bi₂Se₃ by over half.", "We haven't compared a gradient at Eu with measurement, so the known error doesn't cover it.", "The gradients are those of the magnetic state, whose order, uneven filling of the orbitals or slight distortion can give a site a gradient or an asymmetry that the structure's symmetry forbids. Where it makes a site's atoms differ, the largest is given. An NQR line leaves out the hyperfine field of that order, which would split it.", "The remaining notes are on the crystal's structure and ground state.", "r²SCAN can make the volume of a compound of divalent Eu 5% too small.", "r²SCAN puts europium's filled 4f states too high, so the real gap may be much wider than r²SCAN's.", "r²SCAN can choose the wrong magnetic order, or give one to a crystal that really has none."], "structure": {"cell": {"a": 5.568, "c": 19.494}, "sites": [["Ca", "3a", 0, 0, 0], ["Eu", "6c", 0, 0, 0.1991], ["V", "6c", 0, 0, 0.4039], ["O", "6c", 0, 0, 0.3175], ["O", "18h", 0.1643, 0.8357, 0.0997]], "relaxed_in": "r²SCAN", "starting_structure": "a calculated one from the Open Quantum Materials Database"}, "values": {"sites": {"Ca": {"Vzz_1e21_V_per_m2": -5.06, "asymmetry": 0.0, "isotope": "43Ca", "quadrupole_coupling_size_MHz": 5.0, "highest_NQR_line_MHz": 1.07}, "Eu": {"Vzz_1e21_V_per_m2": -30.4, "asymmetry": 0.0, "isotope": "151Eu", "quadrupole_coupling_size_MHz": 663, "highest_NQR_line_MHz": 199}, "V": {"Vzz_1e21_V_per_m2": -0.26, "asymmetry": 0.0, "Vzz_axis": "along c (towards a neighbouring O)", "isotope": "51V", "quadrupole_coupling_size_MHz": 0.33, "highest_NQR_line_MHz": 0.071}, "O1": {"Vzz_1e21_V_per_m2": 0.63, "asymmetry": 0.0, "isotope": "17O", "quadrupole_coupling_size_MHz": 0.39, "highest_NQR_line_MHz": 0.117}, "O2": {"Vzz_1e21_V_per_m2": -1.8, "asymmetry": 0.08, "isotope": "17O", "quadrupole_coupling_size_MHz": 1.11, "highest_NQR_line_MHz": 0.334}}}, "ground_state": {"method": "r²SCAN", "program": "dft", "energy_above_hull_meV_per_atom": 26, "magnetic_order": "ferromagnetic"}, "notes_on_the_results": {"notes": ["By Löwdin's projections, V's d orbitals hold 3.32 electrons, and dxy + dx²−y² − (dxz + dyz)/2 − dz² is −0.02, with z along the axis of Vzz. These counts move charge from anions to cations, so they compare only between sites with like neighbours, and to about 0.03 electron. A positive imbalance makes Vzz more positive, but uneven p orbitals, which aren't counted, often outweigh it."]}, "run_times": {"this_property": ["r²SCAN single point with electric field gradients (13 atoms, 242 k-points, spin-polarised): 77 s on 4 vCPUs (Intel Xeon).", "r²SCAN single point (13 atoms, 242 k-points, spin-polarised): 85 s on 4 vCPUs (Intel Xeon).", "Together these used 11 vCPU-minutes."]}}